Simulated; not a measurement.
{"formula": "Tl3In3CrBr8", "space_group": "C2/m", "property": "relaxed structure and formation energy", "method": {"name": "r²SCAN+U+rVV10 (U = 1 eV on Cr)", "program": "our DFT code", "known_error": "On oxides and halides with a U in our tests, it missed measured formation enthalpies by 0.03 eV per atom and volumes by 2% on average. Its competing phases and elements may have used any of our builds. Put on one zero, their energies agreed within 0.13 meV per atom in nine of ten, but about one magnetic run in fifty ended in another state."}, "notes": ["A learned potential took the relaxation's first steps, and DFT finished it. No distortion of lower symmetry was looked for, except any that an order of spins or orbitals brings, so the crystal may be unstable against one.", "The values with spin–orbit coupling rest on a further run, with no atom moved and the spins started along c. All the others leave it out. In our tests on six compounds, our DFT code and VASP differed by 0.01 eV per atom on average in the coupling's effect on the formation energy.", "The hull is built from a list of measured and predicted phases of these elements, in the same method. Most of those were relaxed by a learned potential and then loosely by DFT, which in a few left the potential's cell as it was.", "The energies of the metals with a U, and of O₂, F₂ and Cl₂, each have a shift that is fitted to measured formation enthalpies.", "A label such as Tl1 counts that element's sites, in the structure's order.", "The formation energy is relative to hcp Tl, fcc In, Cr's fitted energy and solid Br₂.", "Our list of phases has no other structure of this formula, so none was compared.", "Its gap is called direct or indirect in the zone of the magnetic cell, which is twice as large as the crystal's primitive cell and folds its bands.", "In our tests on five chlorides and bromides, the gap in r²SCAN with a U was up to 1.5 eV too narrow.", "r²SCAN+U+rVV10 can choose the wrong magnetic order, or give one to a crystal that really has none.", "With a U, an order of the d orbitals can distort a crystal far more than it really does."], "caution": "Some of these results are doubtful; see the notes after them.", "structure": {"cell": {"a": 15.941, "b": 9.17, "c": 9.192, "beta": 125.2}, "sites": [["Tl", "2a", 0, 0, 0], ["Tl", "4f", 0.25, 0.25, 0.5], ["In", "2d", 0, 0.5, 0.5], ["In", "4e", 0.25, 0.25, 0], ["Cr", "2c", 0, 0, 0.5], ["Br", "4i", 0.2326, 0, 0.7351], ["Br", "4i", 0.2511, 0, 0.2493], ["Br", "8j", 0.0003, 0.2003, 0.6996]], "relaxed_in": "r²SCAN+U+rVV10 (U = 1 eV on Cr)", "before_relaxation": {"source": "a calculated one from the Alexandria database", "space_group": "R-3m", "cell": {"a": 9.345, "c": 22.925}, "sites": [["Tl", "9d", 0.5, 0, 0.5], ["In", "9e", 0.5, 0, 0], ["Cr", "3a", 0, 0, 0], ["Br", "6c", 0, 0, 0.2513], ["Br", "18h", 0.1368, 0.8632, 0.0677]]}}, "values": {"formation_energy_eV_per_atom": -0.796, "energy_above_hull_meV_per_atom": 80, "band_gap_eV": 1.23, "gap_is_direct": false, "least_direct_gap_eV": 1.25, "density_g_per_cm3": 4.99, "volume_Å3_per_atom": 36.6, "magnetic_order": "antiferromagnetic", "kind_of_order_is_decided_in_this_method": false, "net_moment_μB_per_formula_unit": 0.0, "formation_energy_with_spin_orbit_eV_per_atom": -0.758, "band_gap_with_spin_orbit_eV": 1.2, "dimensions_of_bonding": 3, "is_polar": false, "nearest_neighbours_Å": {"Cr–Br": 2.59, "In–Br": 3.23, "Tl–Br": 3.26}, "neighbours": {"Tl1 and Tl2": "6 Br at 3.26 to 3.33 Å [TlBr₆ octahedron, angles 67 to 113°]", "In1 and In2": "6 Br at 3.23 to 3.32 Å [InBr₆ octahedron, angles 67 to 113°]", "Cr": "6 Br (4 at 2.59 and 2 at 3.03 Å) [CrBr₆ octahedron, uneven bonds]", "Br1": "1 Cr at 3.03 Å, 2 In at 3.24 Å and 2 Tl at 3.27 Å", "Br2": "3 In (2 at 3.23 and 1 at 3.24 Å) and 3 Tl (2 at 3.26 and 1 at 3.27 Å)", "Br3": "1 Cr at 2.59 Å, 2 In at 3.30 and 3.32 Å and 2 Tl at 3.32 and 3.33 Å"}, "lowest_mixture_of_other_formulas": [{"formula": "Tl4CrBr6", "space_group": "Cccm", "share_of_atoms": 0.55, "formation_energy_eV_per_atom": -0.965, "structure_is_by_analogy": true}, {"formula": "InBr", "space_group": "Cmcm", "share_of_atoms": 0.4, "formation_energy_eV_per_atom": -0.741, "structure_is_from": "the Materials Project"}, {"formula": "CrBr2", "space_group": "C2/m", "share_of_atoms": 0.05, "formation_energy_eV_per_atom": -0.964, "structure_is_from": "the Materials Project"}], "energy_above_that_mixture_meV_per_atom": 80}, "notes_on_the_results": {"notes": ["The crystal's relaxation began in space group R-3m with 15 atoms in the primitive cell, and didn't keep that symmetry.", "Through its 6 Br, each Tl shares edges with 4 Tl, 4 In and 2 Cr, and corners with 6 In. Through its 6 Br, each In shares edges with 4 Tl, 4 In and 2 Cr, and corners with 6 Tl. Through its 6 Br, Cr shares edges with 6 Tl and 6 In.", "The magnetic order is undecided, since the lowest states are too close to rank with confidence. The spins lie 9.2 Å or more apart and hardly couple, so they would be paramagnetic at all but the lowest temperatures.", "The gap depends on the order: in r²SCAN+U+rVV10 and on the same k-points, another state, with a net moment of 4.0 μB per formula unit, has a gap that is 0.20 eV narrower.", "Occupations of the d shells' natural orbitals, out of 1 for each spin, with U = 1 eV on Cr: Cr, majority 0.99 × 3, 0.98, 0.29 and minority 0.16, 0.08, 0.05, 0.03 × 2.", "The electrons with a U may settle in several states, and this is the lowest that a search found in this cell. The orbitals with a U have less symmetry than the starting structure, and the atoms were free to follow."]}, "run_times": {"relaxation_and_ground_state": ["The learned potential PET-OMat, first guess at the structure, which DFT may not use (15 atoms): 6 s on 4 vCPUs (AMD EPYC).", "Our DFT code, r²SCAN+U+rVV10 single point (15 atoms, 16 k-points, spin-polarised): 1.7 min on 4 vCPUs (Intel Xeon).", "Our DFT code, r²SCAN+U+rVV10 search for the lowest filling of the orbitals, 2 runs (15 atoms, spin-polarised, light settings): 2.3 min (6 k-points) and 6.7 min (9 k-points) on 4 vCPUs (Intel Xeon).", "Our DFT code, r²SCAN+U+rVV10 search for the lowest filling of the orbitals (30 atoms, 4 k-points, spin-polarised, light settings): 28 s on 16 vCPUs (Intel Xeon).", "Our DFT code, r²SCAN+U+rVV10 single point, 8 runs (15 atoms, 16 k-points, spin-polarised): from 24 s to 36 s on 4 vCPUs (Intel Xeon), summing to 4.3 min.", "Our DFT code, r²SCAN+U+rVV10 single point, 10 runs (spin-polarised, light settings): from 7 s (15 atoms, 30 k-points) to 48 s (30 atoms, 18 k-points) on 16 vCPUs, summing to 3.4 min.", "Our DFT code, r²SCAN+U+rVV10 relaxation, 6 runs (spin-polarised): from 23 s (15 atoms, 50 k-points, 5 steps) to 93 s (30 atoms, 32 k-points, 2 steps) on 16 vCPUs, summing to 4.2 min.", "Our DFT code, r²SCAN+U+rVV10 single point with band energies, 3 runs (30 atoms, spin-polarised): from 32 s (8 k-points, bands at 12 k-points) to 3.2 min (32 k-points, bands at 67 k-points) on 16 vCPUs (Intel Xeon), summing to 5.8 min.", "Our DFT code, r²SCAN+U+rVV10+SOC single point with band energies (30 atoms, 8 k-points, bands at 12 k-points): 98 s on 16 vCPUs (Intel Xeon).", "Together these used 5.2 vCPU-hours."]}}